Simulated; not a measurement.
{"formula": "ZrBr2", "space_group": "P-1", "property": "electronic permittivity and Born charges", "method": {"name": "HSE06 perturbation theory, with the ions held, on the structure from r²SCAN+rVV10, in its magnetic order", "program": "dft", "known_error": "In our tests of HSE06 on 15 magnetic insulators, beside four in which it gave no value or didn't finish, the electronic permittivity was typically 6% from the measured one, and no crystal's mean error was much over 10%, except in two compounds of Eu, whose values were 20 and 51% too high, but no tested crystal had a moment on a 4d or 5d metal."}, "notes": ["The indices and the reflectance, at normal incidence, hold well below the gap and above the vibrations, and the polarisability is by Clausius and Mossotti's relation. A single permittivity is a mean over directions, and the single index and the reflectance follow from the mean electronic permittivity. The principal indices are listed lowest first, and the birefringence is their spread.", "Tensors have x along a and y in the plane of a and b, and a Born tensor is that of the atom at its site's listed position, with a row for each direction of the field. An element's sites are numbered in the structure's order.", "The structure's stability wasn't tested in HSE06.", "The remaining notes are on the crystal's structure and ground state.", "r²SCAN+rVV10 can choose the wrong magnetic order, or give one to a crystal that really has none."], "caution": "Some of these results are doubtful; see the notes after them.", "values": {"electronic_permittivity": 5.99, "refractive_index": 2.45, "principal_refractive_indices": [2.273, 2.453, 2.605], "birefringence": 0.332, "reflectance_below_the_gap": 0.176, "electronic_polarisability_Å3_per_formula_unit": 12.3, "electronic_permittivity_tensor": [[5.5, -0.26, -0.35], [-0.26, 6.67, -0.32], [-0.35, -0.32, 5.81]], "born_charges_e": [{"site": "Zr1", "mean": 2.25, "tensor": [[2.22, 0.07, -0.28], [0.25, 1.64, -0.8], [-0.22, -0.26, 2.89]]}, {"site": "Zr2", "mean": 2.18, "tensor": [[1.78, -0.22, -0.11], [-0.41, 2.79, 0.27], [-0.11, -0.18, 1.98]]}, {"site": "Zr3", "mean": 1.46, "tensor": [[2.14, -0.02, 0.31], [0.02, 1.4, 0.21], [0.12, 0.15, 0.84]]}, {"site": "Br1", "mean": -1.28, "tensor": [[-0.49, -0.24, 0.71], [-0.29, -1.13, 0.77], [0.7, 0.68, -2.21]]}, {"site": "Br2", "mean": -0.82, "tensor": [[-0.3, 0.12, 0.28], [0.15, -1.03, -0.45], [0.29, -0.42, -1.13]]}, {"site": "Br3", "mean": -1.15, "tensor": [[-0.94, 0.62, -0.21], [0.82, -2.24, 0.1], [-0.12, 0.01, -0.27]]}, {"site": "Br4", "mean": -1.07, "tensor": [[-2.44, -0.04, -0.05], [-0.07, -0.26, 0.06], [0.25, 0.05, -0.5]]}, {"site": "Br5", "mean": -0.78, "tensor": [[-0.84, 0.08, -0.38], [0.07, -0.28, 0.09], [-0.57, 0.16, -1.23]]}, {"site": "Br6", "mean": -0.8, "tensor": [[-1.13, -0.38, -0.27], [-0.54, -0.9, -0.25], [-0.35, -0.2, -0.37]]}]}, "structure": {"cell": {"a": 8.362, "b": 8.45, "c": 8.517, "alpha": 107.44, "beta": 107.61, "gamma": 107.09}, "sites": [["Zr", "2i", 0.0339, 0.1042, 0.3046], ["Zr", "2i", 0.1024, 0.3068, 0.0351], ["Zr", "2i", 0.2636, 0.0297, 0.0882], ["Br", "2i", 0.0796, 0.2315, 0.6859], ["Br", "2i", 0.151, 0.4612, 0.3804], ["Br", "2i", 0.2362, 0.6924, 0.0816], ["Br", "2i", 0.3134, 0.9238, 0.7774], ["Br", "2i", 0.379, 0.1473, 0.4501], ["Br", "2i", 0.4558, 0.3762, 0.1496]], "relaxed_in": "r²SCAN+rVV10", "starting_structure": "a calculated one from the Materials Project"}, "ground_state": {"method": "r²SCAN+rVV10", "program": "dft", "energy_above_hull_meV_per_atom": 60, "magnetic_order": "antiferromagnetic", "kind_of_order_is_decided_in_this_method": false}, "notes_on_the_results": {"notes": ["Where the gap without exact exchange is narrow or closed, as it is here, HSE06's electronic permittivity can be far off.", "The remaining notes are on the crystal's structure and ground state.", "The crystal's relaxation began in space group R-3 with 18 atoms in the primitive cell, and didn't keep that symmetry.", "The crystal lies 60 meV per atom above another structure of this formula, one from our own calculations in space group R3m.", "Against the structure on which the magnetic orders were first compared, the lowest one's relaxation strains the crystal by up to 1.2% and shifts atoms by up to 0.23 Å.", "Where a spin is spread over several atoms, as here, the gap in r²SCAN+rVV10 was typically about half of HSE06's in our tests."]}, "run_times": {"this_property": ["HSE06 single point (18 atoms, 3×3×3 k-mesh, spin-polarised): 2.3 min on 16 vCPUs (Intel Xeon).", "HSE06 DFPT permittivity and Born charges with their ground state (18 atoms, 3×3×3 k-mesh, further k-points of its own for the field's response, spin-polarised): 74 min on 32 vCPUs (Intel Xeon).", "Together these used 40 vCPU-hours."]}}